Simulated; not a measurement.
{"formula": "Na3NdSc2Te6", "space_group": "C2/m", "property": "point defect", "of": {"defect": "Sc vacancy"}, "method": {"name": "HSE06 supercell at one k-point, with the atoms held where r²SCAN+rVV10 left them after a search in PBEsol, and corrected for its size", "program": "VASP 6.6.1, with our DFT code for the band gap and the permittivities, and pydefect 0.10.1 for the correction", "known_error": "This sort of defect wasn't checked systematically, but donors' levels deeper than 0.1 eV were 0.3 eV from measured ones on average, and anion vacancies' 0.5 eV; it binds localised holes less deeply than our study in r²SCAN, by up to 2 eV in the widest gaps."}, "notes": ["Charges from +1 to −3 were calculated, in a supercell of 48 atoms whose images lie 11.7 Å apart. There, at one mean-value k-point, away from Γ, VASP relaxed 31 defect structures with PBEsol, and then, with r²SCAN+rVV10, the best at each charge that the defect held. A relaxation stops, often at its first step in the second functional, once it is predicted to gain under 4 meV more in the first or 8 meV in the second, and that gain is counted. One that runs out of steps may have up to 50 meV left. The size correction (after Kumagai and Oba) uses a static permittivity of 10.4 to 19.8 by axis.", "At a charge of −1 or above, the vacancy's holes can bond the anions around it in many ways. So further starting structures brought those anions together, or moved one towards the empty site. The most promising new structures, if any, were also relaxed in r²SCAN+rVV10, and count where it finds them clearly lower. A still lower one isn't ruled out.", "The remaining notes are on the crystal's structure and ground state.", "Nd is calculated as trivalent, with its 4f electrons held in the core, so their moment and levels are left out. Its PAW file is pslibrary's, regenerated with an added f projector that was set by agreement with VASP.", "Without spin–orbit coupling, a narrow gap in r²SCAN+rVV10 of a compound of Sb, Te, Hg or Tl can be too wide as well as too narrow.", "With spin–orbit coupling a gap in r²SCAN+rVV10 is usually too narrow, so it needn't be nearer the real one than the gap without.", "The ground state's values with spin–orbit coupling are our DFT code's without it, plus the changes that VASP finds in r²SCAN, since our DFT code can't add it with our PAW files that hold 4f electrons in the core."], "caution": "Some of these results are doubtful; see the notes after them.", "values": {"host_band_gap_eV": 1.52, "stable_charges": null, "transition_levels": [{"charges": "+1/-1", "above_valence_band_eV": null, "below_conduction_band_eV": null}, {"charges": "-1/-3", "above_valence_band_eV": 0.6, "below_conduction_band_eV": 0.92}]}, "structure": {"cell": {"a": 7.481, "b": 12.965, "c": 7.824, "beta": 108.7}, "sites": [["Na", "2a", 0, 0, 0], ["Na", "4g", 0, 0.3402, 0], ["Nd", "2d", 0, 0.5, 0.5], ["Sc", "4h", 0, 0.1679, 0.5], ["Te", "4i", 0.2237, 0, 0.7283], ["Te", "8j", 0.2468, 0.1761, 0.2702]], "relaxed_in": "r²SCAN+rVV10", "starting_structure": "a calculated one from the Alexandria database"}, "ground_state": {"method": "r²SCAN+rVV10", "program": "our DFT code", "energy_above_hull_meV_per_atom": 12, "magnetic_order_without_4f_moments": "none"}, "notes_on_the_results": {"notes": ["VASP then ran HSE06 on four of the defect's structures and on the perfect cell, with the atoms held. Those are the states that were stable in r²SCAN or might become so, and the hybrid hasn't tested any other charge. The valence-band top is the perfect cell's highest level, moved by r²SCAN's step from its k-point to the true top, and the gap of 1.5 eV is HSE06's by our DFT code. These values leave out spin–orbit coupling, which narrows the ground state's gap by 0.28 eV. The 4f electrons of Nd are held in the core, so any band edge, level or trapping that they would bring is left out.", "As the Fermi level rises through the gap, the defect's charge seems to go from +1 to −1, then −3. (+1/−1) isn't settled: at a charge of 0, its hole might trap itself in so polar a crystal, and no distortion that would trap it was calculated. Whatever that state's energy, the charges +1 and −1 cross 0.59 eV above the valence-band top and 0.93 eV below the conduction-band bottom, so the acceptor level is at least that deep. The charge of +1 may not be stable at all, since the state at a charge of 0 may lie lower. (−1/−3) lies 0.60 eV above the valence-band top and 0.92 eV below the conduction-band bottom. It takes more than one electron at once (negative U), and there the charge −2 lies 0.20 eV higher.", "Counting from the valence-band top, the study from r²SCAN+rVV10's energies, in the same gap, has (+1/−2) unsettled at 0.45 eV; (−2/−3) at 0.62 eV. That study's energy at a charge of −2 isn't plain r²SCAN's, whose self-interaction tends to spread a carrier. The trapped hole's energy is taken from its orbital, as calculated in the same structure without that carrier.", "At a charge of −3, its 6 nearest Te (at first 2.96 Å away) move about 0.15 Å outwards. At a charge of −1, its 6 nearest Te (at first 2.96 Å away) move by up to 0.3 Å outwards and 0.6 Å inwards, and two Te have formed a bond of 2.76 Å. At a charge of +1, one Te atom nearby moves 2.4 Å, into the empty site, and then has 4 Te at 3.00 to 3.03 Å.", "With self-interaction taken out, the study in r²SCAN traps a hole 0.62 eV from the valence-band top, at a charge of −2. Methods can differ by half an eV or more on such a carrier, even on one structure.", "No charge more positive than +1 was calculated, though one was stable low in the gap for most such vacancies that we took further, so a level may be missing. At a charge of +1 it has in effect become Te on Sc's site beside a vacancy of Te. No barrier to that change was calculated, so a plain vacancy may persist, with other levels. Only the nearest neighbours are listed, so longer bonds may be left out.", "The remaining notes are on the crystal's structure and ground state.", "The ground state's band edges weren't searched for again with spin–orbit coupling, so its gap with that may be too wide."]}, "run_times": {"this_property": ["Our DFT code, r²SCAN single point, 2 runs (12 atoms): 13 s (3×3×3 k-mesh) and 31 s (108 k-points) on 4 vCPUs (Intel Xeon).", "Our DFT code, r²SCAN single point with band energies (12 atoms, 3×3×3 k-mesh, bands at 69 k-points): 12 s on 16 vCPUs (Intel Xeon).", "Our DFT code, r²SCAN single point with band energies, 3 runs (12 atoms): from 18 s (3×3×3 k-mesh, bands at 15 k-points) to 25 s (3×3×3 k-mesh, bands at 32 k-points) on 4 vCPUs (Intel Xeon), summing to 62 s.", "Our DFT code, HSE06 single point with band energies (12 atoms, 45 k-points, bands at 4 k-points): 3.9 min on 16 vCPUs (Intel Xeon).", "Our DFT code, r²SCAN DFPT Γ-point phonons, permittivity and Born charges with their ground state (12 atoms, 45 k-points, 96-point k-mesh for the field's response in a reduced basis): 13 min on 16 vCPUs (AMD EPYC).", "Our DFT code, r²SCAN DFPT permittivity and Born charges with their ground state (12 atoms, 180 k-points, 640-point k-mesh for the field's response in a reduced basis): 23 min on 16 vCPUs (Intel Xeon).", "pydefect, finite-size charge corrections, 44 runs: 2 to 4 s each on 4 vCPUs, summing to 1.9 min.", "Its runs, timed or not, include those on the perfect crystal, and the semilocal search for the defect's structures."]}}